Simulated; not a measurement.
{"formula": "Sc3MgC", "space_group": "C2/m", "property": "relaxed structure and formation energy", "method": {"name": "r²SCAN", "program": "dft", "known_error": "On alloys and other crystals with few anions or none in our tests, it missed measured formation enthalpies by 0.05 eV per atom and volumes by 1.5% on average. Its competing phases and elements may have used any of our builds. Put on one zero, their energies agreed within 0.13 meV per atom in nine of ten, but about one magnetic run in fifty ended in another state."}, "notes": ["A learned potential took the relaxation's first steps, and DFT finished it. No distortion of lower symmetry was looked for, except any that an order of spins or orbitals brings, so the crystal may be unstable against one.", "The hull is built from a list of measured and predicted phases of these elements, in the same method. Most of those were relaxed by a learned potential and then loosely by DFT, which in a few left the potential's cell as it was.", "In our tests the cohesive energies of 22 transition metals missed by 0.4 eV per atom on average, and a compound carries its elements' errors in proportion.", "The states at the Fermi level are averaged over about 0.1 eV.", "A label such as Sc1 counts that element's sites, in the structure's order.", "The formation energy is relative to hcp Sc (ferromagnetic in r²SCAN, unlike the real metal; the moments lower that metal by about 40 meV per Sc atom), hcp Mg and graphite."], "caution": "Some of these results are doubtful; see the notes after them.", "structure": {"cell": {"a": 10.646, "b": 4.654, "c": 8.894, "beta": 114.27}, "sites": [["Sc", "4i", 0.1069, 0, 0.1789], ["Sc", "4i", 0.1311, 0, 0.6875], ["Sc", "4i", 0.3599, 0, 0.0621], ["Mg", "4i", 0.3736, 0, 0.5573], ["C", "4i", 0.1226, 0, 0.9285]], "relaxed_in": "r²SCAN", "before_relaxation": {"source": "a calculated one from the Alexandria database", "space_group": "C2/m", "cell": {"a": 10.618, "b": 4.641, "c": 8.988, "beta": 115.02}, "sites": [["Sc", "4i", 0.1081, 0, 0.1804], ["Sc", "4i", 0.1297, 0, 0.6896], ["Sc", "4i", 0.3634, 0, 0.0639], ["Mg", "4i", 0.3731, 0, 0.5572], ["C", "4i", 0.1224, 0, 0.9286]]}}, "values": {"formation_energy_eV_per_atom": -0.338, "energy_above_hull_meV_per_atom": 60, "cohesive_energy_eV_per_atom": 4.62, "band_gap_eV": 0.0, "states_at_fermi_level_per_eV_per_atom": 0.62, "unenhanced_sommerfeld_coefficient_mJ_per_K2_per_mol_of_atoms": 1.47, "density_g_per_cm3": 2.83, "volume_Å3_per_atom": 20.09, "magnetic_order": "ferromagnetic", "kind_of_order_is_decided_in_this_method": false, "net_moment_μB_per_formula_unit": 1.27, "dimensions_of_bonding": 3, "is_polar": false, "nearest_neighbours_Å": {"Sc–C": 2.18, "Sc–Mg": 3.17}, "neighbours": {"Sc1": "2 C at 2.23 and 2.30 Å (95° apart), 9 Sc at 3.06 to 3.45 Å and 3 Mg (2 at 3.25 and 1 at 3.40 Å)", "Sc2": "1 C at 2.18 Å, 5 Mg (2 at 3.17, 1 at 3.23 and 2 at 3.41 Å) and 7 Sc at 3.20 to 3.45 Å", "Sc3": "3 C (1 at 2.31 and 2 at 2.33 Å), 11 Sc at 3.16 to 3.58 Å and 1 Mg at 3.41 Å", "Mg": "9 Sc at 3.17 to 3.41 Å and 3 Mg (1 at 3.25 and 2 at 3.34 Å) [cuboctahedron]", "C": "6 Sc at 2.18 to 2.33 Å [CSc₆ octahedron, angles 85 to 94°]"}, "lowest_mixture_of_other_formulas": [{"formula": "Sc6Mg2C", "space_group": "I4/mmm", "share_of_atoms": 0.45, "formation_energy_eV_per_atom": -0.23, "structure_is_from": "Alexandria"}, {"formula": "Sc2MgC", "space_group": "R-3m", "share_of_atoms": 0.4, "formation_energy_eV_per_atom": -0.452, "structure_is_from": "Alexandria"}, {"formula": "Sc2C", "space_group": "R-3m", "share_of_atoms": 0.15, "formation_energy_eV_per_atom": -0.579, "structure_is_by_analogy": true}], "energy_above_that_mixture_meV_per_atom": 33}, "notes_on_the_results": {"notes": ["Through its 2 C, Sc1 shares an edge with 1 Sc, and corners with 8 Sc (Sc–C–Sc 90 to 178°). Through its 1 C, Sc2 shares corners with 5 Sc (Sc–C–Sc 90 to 178°). Through its 3 C, Sc3 shares edges with 2 Sc, and corners with 11 Sc (Sc–C–Sc 90 to 175°). That count leaves out Mg.", "The crystal lies 60 meV per atom above another structure of this formula, one from OQMD in space group Pm-3m. That structure has a formation energy of −0.398 eV per atom and 19.6 Å³ per atom, and is listed with 5 atoms in its primitive cell. On its own mesh of k-points, that structure's gap is zero in r²SCAN.", "The magnetic order is undecided, since the lowest states are too close to rank with confidence. DFT often gives a metal weak moments that the real one lacks, so this one's may not be real."]}, "run_times": {"relaxation_and_ground_state": ["The learned potential PET-MAD, first guess at the structure, which DFT may not use (10 atoms): 10 s on 4 vCPUs (AMD EPYC).", "r²SCAN single point, 2 runs (10 atoms): 13 s (192 k-points, light settings) and 28 s (60 k-points, spin-polarised) on 4 vCPUs.", "r²SCAN single point, 29 runs (spin-polarised): from 8 s (10 atoms, 192 k-points, light settings) to 4.0 min (20 atoms, 96 k-points, light settings) on 16 vCPUs, summing to 22 min.", "r²SCAN relaxation, 6 runs (spin-polarised): from 22 s (10 atoms, 192 k-points, 5 steps) to 3.1 min (20 atoms, 112 k-points, 5 steps) on 16 vCPUs, summing to 10 min.", "r²SCAN single point with band energies (10 atoms, 512 k-points, bands at 315 k-points, spin-polarised): 51 s on 16 vCPUs (Intel Xeon).", "Together these used 8.8 vCPU-hours."]}}